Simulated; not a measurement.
{"step": "Ir(hfac)(CO)2* → Ir(hfac)(CO)* + CO*", "covered_by": "CH3*, 10 in the cell, or 6.2 a nm²", "abbreviations": {"hfac": "hexafluoroacetylacetonate, C5HO2F6"}, "face": "Ir(111)", "about": "Part of a network of reactions for the thermal atomic layer deposition of Ir on itself. The slab was cut from the crystal at rev-vdW-DF2's lattice (a = 3.859 Å), and is 11.1 Å thick, with its lowest 67% of atoms held. In rev-vdW-DF2's tests of this slab with Cl, CO and an adatom, a finer k-mesh than the energies' moved an energy of adsorption by up to 0.02 eV (1.0%), a wider cell (where the site was the same) by 0.05 eV (2.3%), and more held layers by 0.06 eV (2.9%), where the percentages are of those energies' mean size.", "method": "Plane-wave PAW DFT in our DFT code. rev-vdW-DF2 made the structures and vibrations, from starts that learned potentials proposed, and r²SCAN+rVV10, optB88-vdW and RPBE are single points on those structures. optB88-vdW is close kin to rev-vdW-DF2, so their agreement shows little. RPBE has no dispersion, so it binds large fragments too weakly, to the slab and to each other. A star marks what is adsorbed. Energies are electronic, with no zero-point energy unless they say so. PET-MAD ran with D3 dispersion. The slab is Ir150, with its lowest 100 atoms held, in a cell of 1.61 nm² by 30 Å, with a dipole correction. Its k-mesh is 2×2 shifted for structures and 3×3 shifted for energies, which are extrapolated from a Gaussian smearing of 0.2 eV. Each energy had a search for lower electronic states. rev-vdW-DF2's also tested for a magnet, and the other methods have spin only where it found one. In a bond or a structure the slab's atoms are marked (s) and the layer's (l), and z is from the slab's highest atom under the layer alone. Atoms count as bonded within 1.22 times the sum of their covalent radii plus 0.1 Å, and hollows of different stacking aren't told apart. Wavenumbers are with the slab held still, so by the reduced mass the stretch of a bond to one of its atoms is too low, by up to about half where that atom is much the lighter. The layer is held still too, so the stretch of a heavy atom's bond to one of its light atoms can be several times too low. The layer's copies are spectators, and whatever the equation names is added to them. Every structure has that same count, which stay whole on the slab but are arranged anew, and its energy is taken against the layer alone, as its own search arranged it, which needn't be the lowest way. What is added can squeeze the spectators into the rest of a small cell, which can cost more than on a wide face at this coverage. Only a metal atom that is added, bare or in a complex, may bond to spectators, and not if one of its ligands is their like. Any other bond to one counts as another species, and so as another step. Whether such a layer would form, or last at a process's temperature, isn't tested here. Each reactant and product is at its lowest found, in a cell of its own with the whole layer. But Ir(hfac)(CO)2* was sought by landing the free molecule, so a lower form may lie behind a barrier. A path may pass through such a form, and the values still count from the given one.", "the_layer_alone_in_rev-vdW-DF2": {"copies_by_their_bonds": {"C to 1 Ir": 10}}, "search": "The learned potential PET-MAD began 18 scans and 40 guesses with the bonds half made, tried tops in 64 further arrangements of the spectators, and refined the lowest. DFT tried 2 of its lowest paths, and a lower one may exist. Moves between sites, of the spectators too, are taken to be faster than the step.", "known_errors": ["Against 15 barriers of small molecules on Ru, Rh, Ir and NiAl, derived from measurements (three are those of functionals that match molecular beams, one of them RPBE), the mean absolute error was 0.41 eV (46% of the mean size) in rev-vdW-DF2, 0.50 (55%) in r²SCAN+rVV10, 0.35 (39%) in optB88-vdW and 0.16 (18%) in RPBE. On average rev-vdW-DF2 put the 7 from the gas 0.56 eV (77%) too low, the 5 splittings on the surface 0.29 eV (31%) too low and the 3 recombinations 0.28 eV (22%) too high. In rev-vdW-DF2, 29 differences between them of over 0.2 eV (0.87 on average) were 58% off, and 86% had the right sign. So rev-vdW-DF2 missed our pass mark (0.2 eV and 25%, with differences under 50% off and 85% right in sign). RPBE met it. Trends between faces are barely tested. No measured case had a halogen, a precursor or a large ligand, or was on Mo or a silicide.", "In all 26 whole reactions that were checked against tabulated enthalpies (of metal halides, carbonyls and RuO₄), all four methods put the way from the gaseous precursor to the film too far uphill, by a mean 1.6 to 1.9 eV a molecule (47% to 57% of the mean size). Their spread doesn't show this error, and how it's shared among the steps is unknown.", "That check is of clean faces. Among spectators only two values were checked, water's binding among O on Ru and CO's barrier to burning among O on Rh (with 0.44 of a layer, against the measured 0.5), and the mean absolute error was 0.18 eV (20% of the mean size) in rev-vdW-DF2, 0.33 (37%) in r²SCAN+rVV10, 0.18 (21%) in optB88-vdW and 0.27 (30%) in RPBE. These are too few for a pass.", "A lower arrangement may exist. A fragment that is no step's reactant has seldom had such a start.", "Of 161 random states and tops on covered faces, a search twice as long from another seed found one lower by over 0.1 eV for 29 (18%), by 1.12 eV at most, and only a higher one for 25. It found one for 1 of the 2 that had none.", "In 14 random cases with no spin in the narrower cells, VASP's r²SCAN+rVV10 gave the saddles' heights over their two ends within 0.008 eV of this program's on average (1.0% of their mean size), and 0.04 eV at worst."], "outcome": "The top is a saddle that was converged on DFT's forces, with a negative curvature along its mode. DFT relaxations from its two sides gave the structures before and after it. Those could stop at 0.05 eV/Å, so either may be a shelf and no true minimum.", "top_above_the_reactants_eV": {"covered": {"rev-vdW-DF2": 0.28, "r²SCAN+rVV10": 0.29, "optB88-vdW": 0.28, "RPBE": 0.27, "range": "0.02 eV, 7% of their mean size (0.01 eV without RPBE)"}, "clean": {"rev-vdW-DF2": 0.32, "r²SCAN+rVV10": 0.28, "optB88-vdW": 0.3, "RPBE": 0.22}}, "top_above_the_free_molecule_eV": {"covered": {"rev-vdW-DF2": -1.49, "r²SCAN+rVV10": -2.15, "optB88-vdW": -1.52, "RPBE": 1.35, "range": "3.50 eV, 215% of their mean size (0.66 eV without RPBE)", "signs": "differ, but only by RPBE's"}, "clean": {"rev-vdW-DF2": -2.53, "r²SCAN+rVV10": -3.34, "optB88-vdW": -2.54, "RPBE": 0.15}}, "rise_of_the_top_from_the_clean_face_eV": {"rev-vdW-DF2": 1.04, "r²SCAN+rVV10": 1.18, "optB88-vdW": 1.02, "RPBE": 1.19, "range": "0.17 eV, 15% of their mean size (0.16 eV without RPBE)", "signs": "agree"}, "entrance": "PET-MAD pressed the molecule through the layer onto the slab and lifted it off in several ways, and DFT relaxed only the highest point of the lowest one or two, with the height of its centre held and springs that keep its bonds from stretching far, which can raise it. A point whose layer then moved by over 0.8 Å is passed over, so the easiest way in may be lower. It lay 4.8 Å from the slab, and at -0.33 eV against the free molecule in rev-vdW-DF2. So no clear barrier over the gas was seen, but the potential may hide one further in.", "rates": {"about": "By transition-state theory, at kT/h over the highest in free energy of the top and the two sides, with no tunnelling, diffusion or count of equivalent paths. Where two fragments meet, a constant is per site, and is to be multiplied by both coverages. The adsorbate's atoms vibrate harmonically on a rigid slab, with imaginary modes and those under 50 cm⁻¹ raised to that, which understates the entropy of what is loosely bound. They leave out the layer's own vibrations and the entropy of its arrangements. The products apart have no energy here, so no rise to them is counted.", "°C": [200, 300, 400], "forward": {"rev-vdW-DF2_zero_point_change_to_the_top_eV": -0.02, "rev-vdW-DF2_prefactor_over_the_top_at_300_°C_per_s": "6.8e+12", "log10_rate_constant_per_s": {"rev-vdW-DF2": [10.0, 10.5, 10.9], "r²SCAN+rVV10": [10.0, 10.5, 10.9], "optB88-vdW": [10.0, 10.5, 10.9], "RPBE": [10.1, 10.6, 11.0], "range": [0.1, 0.1, 0.1], "range_without_RPBE": [0.0, 0.0, 0.0]}}, "from_the_gas": {"about": "Of an ideal gas that is trapped at every collision, and then either leaves or takes this step, on 15 sites a nm². It assumes a free way to where the path begins, which may be a ready hole in the layer, so the real chance may be orders of magnitude lower.", "collisions_per_site_and_s_at_10_Pa": [3800.0, 3400.0, 3200.0], "log10_chance_per_collision_if_the_way_in_is_free": {"rev-vdW-DF2": [0.0, 0.0, 0.0], "r²SCAN+rVV10": [0.0, 0.0, 0.0], "optB88-vdW": [0.0, 0.0, 0.0], "RPBE": [-21.3, -18.7, -16.9], "range": [21.3, 18.7, 16.9], "range_without_RPBE": [0.0, 0.0, 0.0]}}}, "in_rev-vdW-DF2": {"apart": {"Ir(hfac)(CO)2*": "Ir to 3 Ir; C to 1 Ir (×2)"}, "along_the_path": {"before": {"eV_against_the_top_on_the_structures_mesh": -0.27, "parting_Ir1–C2_Å": 2.05, "bonded": "Ir to 3 Ir; C to 1 Ir (×2)"}, "top": {"eV_against_the_top_on_the_structures_mesh": 0.0, "parting_Ir1–C2_Å": 2.72, "bonded": "Ir to 3 Ir; C to 1 Ir (×2)"}, "after": {"eV_against_the_top_on_the_structures_mesh": -0.3, "parting_Ir1–C2_Å": 3.21, "bonded": "Ir to 3 Ir; C to 2 Ir; C to 1 Ir"}}, "at_the_top": {"bonds_to_the_slab_Å": {"Ir1–Ir(s)": [2.59, 2.7, 2.73], "C2–Ir(s)": [1.87], "C4–Ir(s)": [1.96]}, "own_bonds_Å": {"C2–O3": 1.17, "Ir1–C4": 1.99, "C4–O5": 1.19, "Ir1–O6": 2.04, "O6–C7": 1.28, "C7–C8": 1.39, "C8–C10": 1.4, "Ir1–O11": 2.06, "C10–O11": 1.27, "C10–C12": 1.54, "C12–F13": 1.35, "C12–F14": 1.35, "C12–F15": 1.35, "C7–C16": 1.54, "C16–F17": 1.36, "C16–F18": 1.34, "C16–F19": 1.35}, "bader_charge_e": -0.49, "bader_charges_e": {"Ir1": 0.65, "C2": 0.89, "O3": -1.1, "C4": 0.8, "O5": -1.09, "O6": -1.05, "C7": 0.76, "C8": -0.0, "C10": 0.78, "O11": -1.04, "C12": 1.77, "F13": -0.62, "F14": -0.62, "F15": -0.62, "C16": 1.77, "F17": -0.62, "F18": -0.62, "F19": -0.62}, "work_function_eV": {"the_layer_alone": 4.96, "with_it": 5.06}, "wavenumbers_cm-1": "157i 19 22 31 33 40 67 76 86 98 118 124 138 147 154 189 200 238 243 251 255 264 320 347 392 417 438 470 487 487 494 500 510 529 578 583 665 680 720 731 798 817 929 1066 1080 1092 1121 1136 1151 1203 1275 1417 1520 1526 1754 1900 3150", "to_the_nearest_spectators_Å": ["O5–H(l) 2.32", "O5–H(l) 2.41", "O6–H(l) 2.49"], "structure_Å": "Ir1 0.00 0.00 2.14; C2 2.64 0.54 1.77; O3 3.13 0.45 2.83; C4 0.82 -1.80 1.98; O5 1.34 -2.42 2.84; O6 0.13 1.62 3.37; C7 -0.38 1.70 4.54; C8 -1.21 0.79 5.19; H9 -1.54 1.02 6.20; C10 -1.60 -0.42 4.62; O11 -1.29 -0.88 3.47; C12 -2.50 -1.38 5.42; F13 -3.72 -1.48 4.83; F14 -1.96 -2.62 5.45; F15 -2.69 -0.97 6.69; C16 -0.05 3.01 5.28; F17 -0.99 3.95 5.01; F18 1.15 3.50 4.90; F19 -0.02 2.83 6.62; Ir(s) 0.34 -1.70 0.07; Ir(s) -1.03 0.70 -0.13; Ir(s) 1.72 0.75 0.16; H(l) -0.16 -4.15 2.50; H(l) 3.59 -3.19 2.42; H(l) -1.97 2.70 2.58"}}, "notes": ["In RPBE the reactant lies above the free molecule at this structure, so barriers and rates from that state mean little there."], "run_times": ["a search for a fragment's layers with the learned potential PET-MAD (250 atoms): 11,348 s on 16 vCPUs (AMD EPYC).", "anneals by molecular dynamics, and relaxations with a learned potential, and not DFT (190 atoms): 142 s on one shared H100.", "relaxations with a learned potential, and not DFT (190 atoms): 3 s on one shared H100.", "rev-vdW-DF2 relaxation of a slab in our DFT code, 4 runs (190 atoms): 348 to 913 s each on 16 vCPUs (AMD EPYC, Intel Xeon).", "a run of our DFT code that needed more memory, 2 runs (190 atoms): 370 to 576 s each on 16 vCPUs (AMD EPYC).", "rev-vdW-DF2 single point on a slab in our DFT code, with a search for lower electronic states, 3 runs (190 to 209 atoms): 1,045 to 2,914 s each on 32 vCPUs (AMD EPYC, Intel Xeon).", "a search for a fragment's poses with the learned potential PET-MAD (169 atoms): 2,943 s on 16 vCPUs (AMD EPYC).", "a search for a step's saddles with the learned potential PET-MAD, 2 runs (169 to 209 atoms): 1,190 to 4,965 s each on 16 vCPUs (AMD EPYC).", "a search for a fragment's poses among spectators with the learned potential PET-MAD (209 atoms): 3,050 s on 16 vCPUs (AMD EPYC).", "rev-vdW-DF2 search for a saddle and its ends in our DFT code, with the learned potential PET-MAD choosing the steps (209 atoms): 2,726 s on 16 vCPUs (AMD EPYC).", "r²SCAN+rVV10 single point on a slab in our DFT code, with a search for lower electronic states (190 atoms): 597 s on 16 vCPUs (AMD EPYC).", "optB88-vdW single point on a slab in our DFT code, with a search for lower electronic states (190 atoms): 308 s on 16 vCPUs (Intel Xeon).", "RPBE single point on a slab in our DFT code, with a search for lower electronic states (190 atoms): 218 s on 16 vCPUs (AMD EPYC).", "rev-vdW-DF2 single point on a slab in our DFT code, with a search for lower electronic states (190 atoms): 106 s on 16 vCPUs (Intel Xeon).", "r²SCAN+rVV10 single point on a slab in our DFT code, with a search for lower electronic states (209 atoms): 461 s on 32 vCPUs (AMD EPYC).", "optB88-vdW single point on a slab in our DFT code, with a search for lower electronic states (209 atoms): 246 s on 32 vCPUs (AMD EPYC).", "RPBE single point on a slab in our DFT code, with a search for lower electronic states (209 atoms): 110 s on 32 vCPUs (AMD EPYC).", "rev-vdW-DF2 force constants of an adsorbate by finite differences in our DFT code, 4 runs (209 atoms): 1,867 to 3,982 s each on 16 vCPUs (AMD EPYC, Intel Xeon)."]}